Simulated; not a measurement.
{"material": "amorphous Ge₄₈Si₁₆S₃₆", "nominal_atomic_percent": {"Ge": 48.0, "S": 36.0, "Si": 16.0}, "how_its_cells_were_made": "A learned potential (a NEP) cooled 6 melts of about 100 atoms (starting temperature 1200 K) at 0.7 K/ps, under 0.3 GPa, and another, PET-MAD, annealed them. VASP, in r²SCAN+rVV10 without spin, then relaxed each glass's atoms and volume at 0 K. The melts were cooled under a load, which was chosen to bring six trial glasses near their measured densities. So fast a quench leaves more disorder than a real glass has, and the composition may really crystallise or unmix.", "cell": "Number 4 of 6. One cell's values scatter about the glass's.", "atoms_in_the_cell": {"Ge": 48, "S": 36, "Si": 16}, "structure": {"method": "A learned potential's quench, last relaxed in r²SCAN+rVV10 by our DFT code.", "cubic_cell_side_angstrom": 13.307, "positions_angstrom": {"Ge": [[8.38, 6.68, 3.61], [0.1, 10.95, 13.21], [0.37, 4.9, 3.97], [2.46, 11.54, 12.54], [5.53, 7.74, 1.76], [11.96, 5.39, 11.09], [9.39, 10.43, 1.04], [4.69, 10.74, 5.4], [2.34, 7.58, 12.81], [3.65, 9.47, 11.91], [4.24, 13.03, 0.32], [9.7, 10.15, 10.77], [9.69, 6.23, 10.38], [10.98, 3.66, 1.12], [7.86, 4.93, 5.43], [6.21, 12.36, 8.75], [10.92, 9.32, 2.51], [13.1, 10.43, 2.26], [1.18, 8.66, 3.31], [12.33, 5.48, 0.24], [2.2, 5.14, 2.32], [8.25, 9.16, 12.61], [5.83, 9.35, 13.17], [10.81, 8.32, 9.62], [11.42, 1.8, 12.83], [10.39, 7.91, 4.43], [3.59, 9.36, 9.42], [12.74, 7.11, 4.37], [3.78, 0.48, 2.77], [7.86, 10.55, 9.12], [2.01, 0.13, 6.27], [10.03, 8.34, 7.01], [0.05, 8.61, 12.57], [1.46, 4.06, 6.06], [2.95, 7.47, 1.92], [1.28, 10.13, 9.16], [4.35, 11.11, 7.83], [2.94, 13.01, 8.47], [4.15, 13.1, 5.12], [1.54, 12.55, 10.39], [1.58, 5.91, 7.79], [13.19, 8.4, 10.11], [2.82, 5.36, 11.52], [0.79, 6.1, 10.13], [10.91, 11.36, 12.62], [9.36, 7.01, 12.78], [11.5, 7.73, 0.62], [3.76, 7.12, 8.41]], "S": [[12.02, 1.26, 5.79], [5.75, 11.09, 1.42], [9.67, 1.29, 3.57], [6.15, 2.69, 11.65], [0.78, 2.83, 10.31], [6.84, 8.37, 3.5], [1.98, 9.85, 5.27], [7.68, 2.7, 8.56], [8.04, 9.74, 6.83], [3.61, 3.86, 5.38], [1.05, 4.48, 0.48], [6.76, 1.64, 5.66], [0.16, 1.04, 0.11], [9.18, 3.56, 11.61], [5.44, 12.68, 10.95], [1.91, 1.77, 3.04], [8.84, 3.81, 1.76], [13.22, 7.31, 6.71], [8.87, 0.26, 10.66], [12.28, 10.65, 6.29], [6.78, 8.53, 9.6], [6.16, 5.67, 1.07], [5.14, 2.42, 2.56], [4.06, 1.74, 8.83], [10.22, 4.37, 5.65], [8.49, 6.47, 7.28], [5.21, 7.28, 6.59], [12.63, 12.98, 9.64], [0.13, 12.34, 3.39], [4.54, 5.65, 9.84], [7.52, 12.01, 3.92], [12.29, 3.2, 3.07], [8.02, 0.48, 0.7], [9.15, 13.11, 6.83], [11.07, 2.62, 8.83], [3.27, 1.89, 12.41]], "Si": [[0.63, 11.71, 5.33], [7.94, 2.19, 10.61], [4.71, 1.37, 10.81], [7.74, 11.94, 1.76], [7.39, 0.85, 7.56], [9.7, 0.14, 12.66], [8.34, 0.39, 4.95], [3.36, 3.28, 3.3], [0.53, 1.92, 6.74], [8.31, 5.86, 1.34], [0.58, 9.39, 7.02], [11.25, 3.17, 10.89], [6.95, 7.96, 7.56], [10.89, 2.66, 4.67], [12.97, 1.64, 8.91], [1.35, 1.25, 11.64]]}}, "density": {"method": "The volume that VASP's r²SCAN+rVV10 gave after the learned potential's quench.", "known_error": "It was about 4% under the measured density in 32 chalcogenide glasses and films.", "g_per_cm3": 3.59}, "thermal_conductivity": {"method": "Calculated by the harmonic theory of Allen and Feldman, in r²SCAN+rVV10 without spin, by our plane-wave PAW DFT code. That relaxed the cell's atoms again at its volume, to 0.003 eV/Å, and found its force constants by perturbation theory, at 300 eV and Γ. They were interpolated to 4×4×4 wavevectors. The long-ranged forces of the Born charges are left out in this cell, where the filled and empty levels at that k-point, which may be a defect's, lie within 0.5 eV, and the levels there are smeared by 0.05 eV. A mode's diffusivity sums its couplings to the others by the heat flux, and we gave that sum's delta function a Gaussian's standard deviation of 0.66 meV, which is four spacings of the lower half of the modes. The modes have Bose–Einstein statistics, and the structure is frozen at every temperature. Anharmonicity, the long free paths of sound waves, any electrons' heat and a film's interfaces are left out.", "known_error": "It usually reads low, and it failed its check on changes. For about 35 chalcogenide glasses and films at room temperature, it gave a median of about 0.75 of the measured value, and 0.6 to 1.15 for eight in ten. Most bulk selenides read about 0.7, as did Ge₂Sb₂Te₅, the best-measured film, while one laboratory's films and two Te-rich glasses mostly read high. It followed the changes among bulk Ge–Ga–Se glasses, but among like tellurides it did worse than assuming none. Other temperatures are unchecked, and many such glasses soften or crystallise below 600 K.", "at_300_k_w_per_m_k": 0.288, "along_x_y_and_z_at_300_k_w_per_m_k": [0.309, 0.249, 0.307], "by_temperature_w_per_m_k": {"100 K": 0.231, "150 K": 0.262, "200 K": 0.276, "250 K": 0.284, "300 K": 0.288, "400 K": 0.293, "500 K": 0.295, "600 K": 0.296}}, "run_times": ["r²SCAN+rVV10 relaxation, perturbation theory and Allen–Feldman sums in our DFT code (100 atoms): 513 s on 16 vCPUs (AMD EPYC)."]}